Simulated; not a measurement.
{"formula": "Ba2Co2ClF7", "space_group": "P2_1/m", "property": "relaxed structure and formation energy", "method": {"name": "r²SCAN+U (U = 2.3 eV on Co)", "program": "dft", "known_error": "On oxides and halides with a U in our tests, it missed measured formation enthalpies by 0.03 eV per atom and volumes by 1% on average. Its competing phases and elements may have used any of our builds. Put on one zero, their energies agreed within 0.13 meV per atom in nine of ten, but about one magnetic run in fifty ended in another state."}, "notes": ["A learned potential took the relaxation's first steps, and DFT finished it. No distortion of lower symmetry was looked for, except any that an order of spins or orbitals brings, so the crystal may be unstable against one.", "The hull is built from a list of measured and predicted phases of these elements, in the same method. Most of those were relaxed by a learned potential and then loosely by DFT, which in a few left the potential's cell as it was.", "The energies of the metals with a U, and of O₂, F₂ and Cl₂, each have a shift that is fitted to measured formation enthalpies.", "In our tests on fluorides of Cr and Co, the method favoured the metal's higher valence by about 0.2 eV per metal atom, which bears on the energy above the hull.", "A label such as Ba1 counts that element's sites, in the structure's order.", "The formation energy is relative to bcc Ba, Co's fitted energy, Cl₂'s fitted energy and F₂'s fitted energy.", "Our list of phases has no other structure of this formula, so none was compared.", "In our tests on five chlorides and bromides, the gap in r²SCAN with a U was up to 1.5 eV too narrow. We have tested no fluoride, whose gap may be several eV too narrow.", "r²SCAN+U can choose the wrong magnetic order, or give one to a crystal that really has none."], "caution": "Some of these results are doubtful; see the notes after them.", "structure": {"cell": {"a": 7.666, "b": 5.815, "c": 8.943, "beta": 106.96}, "sites": [["Ba", "2e", 0.1662, 0.25, 0.4109], ["Ba", "2e", 0.204, 0.25, 0.9275], ["Co", "2e", 0.6725, 0.25, 0.2664], ["Co", "2e", 0.6859, 0.25, 0.8266], ["Cl", "2e", 0.6212, 0.25, 0.5318], ["F", "2e", 0.7537, 0.25, 0.0672], ["F", "4f", 0.126, 0.5055, 0.159], ["F", "4f", 0.1396, 0.4997, 0.6545], ["F", "4f", 0.4927, 0.0023, 0.1669]], "relaxed_in": "r²SCAN+U (U = 2.3 eV on Co)", "before_relaxation": {"source": "a measured one from the Crystallography Open Database", "space_group": "P2_1/m", "cell": {"a": 7.692, "b": 5.783, "c": 8.945, "beta": 106.88}, "sites": [["Ba", "2e", 0.1697, 0.25, 0.4128], ["Ba", "2e", 0.1976, 0.25, 0.9258], ["Co", "2e", 0.6739, 0.25, 0.2661], ["Co", "2e", 0.6819, 0.25, 0.8254], ["Cl", "2e", 0.6183, 0.25, 0.5307], ["F", "2e", 0.7535, 0.25, 0.0659], ["F", "4f", 0.13, 0.5061, 0.1604], ["F", "4f", 0.138, 0.5037, 0.6544], ["F", "4f", 0.4954, 0.0013, 0.1721]]}}, "values": {"formation_energy_eV_per_atom": -3.152, "energy_above_hull_meV_per_atom": 0, "band_gap_eV": 3.77, "gap_is_direct": false, "least_direct_gap_eV": 3.86, "density_g_per_cm3": 4.89, "volume_Å3_per_atom": 15.89, "magnetic_order": "ferrimagnetic", "kind_of_order_is_decided_in_this_method": true, "net_moment_μB_per_formula_unit": 0.0, "dimensions_of_bonding": 3, "is_polar": false, "nearest_neighbours_Å": {"Co–F": 2.0, "Co–Cl": 2.52, "Ba–F": 2.64}, "neighbours": {"Ba1": "6 F (2 at 2.64 and 4 at 2.67 Å) and 3 Cl (2 at 3.30 and 1 at 3.34 Å)", "Ba2": "12 F at 2.75 to 3.07 Å", "Co1 and Co2": "5 F at 2.00 to 2.06 Å and 1 Cl at 2.52 to 2.54 Å [CoF₅Cl octahedron, angles 86 to 98°]", "Cl": "2 Co at 2.52 and 2.54 Å (161° apart) and 3 Ba (2 at 3.30 and 1 at 3.34 Å)", "F1 and F4": "2 Co at 2.01 to 2.06 Å (149 to 153° apart) and 2 Ba at 2.92 to 3.07 Å", "F2 and F3": "1 Co at 2.00 to 2.02 Å and 3 Ba at 2.64 to 2.81 Å"}, "shortest_distances_of_other_pairs_Å": {"Ba–Co": 3.59, "Co–Co": 3.92}, "lowest_mixture_of_other_formulas": [{"formula": "Ba2Co3F10", "space_group": "C2/m", "share_of_atoms": 0.625, "formation_energy_eV_per_atom": -3.114, "structure_is_from": "Alexandria"}, {"formula": "BaClF", "space_group": "P4/nmm", "share_of_atoms": 0.25, "formation_energy_eV_per_atom": -3.636, "structure_is_from": "the Materials Project"}, {"formula": "CoF2", "space_group": "P4_2/mnm", "share_of_atoms": 0.125, "formation_energy_eV_per_atom": -2.363, "structure_is_from": "the Materials Project"}], "energy_above_that_mixture_meV_per_atom": -1}, "measured": ["Measured at an unlisted temperature: a = 7.692 Å, b = 5.783 Å, c = 8.945 Å and β = 106.88° (Maguer et al., Journal of Solid State Chemistry, 1995; COD 1000390). The relaxed volume is 0.1% larger. In the measured cell, the relaxed fractional coordinates put every atom within 0.05 Å of its measured place.", "Measured: volume 15.86 Å³/atom (diffraction)."], "notes_on_the_results": {"notes": ["Through its 3 Cl and 6 F, Ba1 shares edges with 8 Ba and 5 Co, and corners with 2 Ba and 2 Co. Through its 12 F, Ba2 shares faces with 4 Co, edges with 8 Ba and 3 Co, and corners with 2 Ba. Through its 1 Cl and 5 F, each Co shares faces with 2 Ba, edges with 4 Ba, and corners with 1 Ba and 4 Co (Co–F/Cl–Co 149 to 161°).", "The relaxed crystal is itself among the listed phases, one from the Materials Project, and the Materials Project or the COD lists a sample in its space group.", "Its opposed Co moments are equal, as in an antiferromagnet, and it counts as ferrimagnetic only because no symmetry relates their sites.", "Occupations of the d shells' natural orbitals, out of 1 for each spin, with U = 2.3 eV on Co: Co1, majority 1.00 × 4, 0.99 and minority 1.00 × 2, 0.10, 0.09, 0.03; Co2, majority 1.00 × 4, 0.99 and minority 1.00 × 2, 0.10, 0.09, 0.03.", "The electrons with a U may settle in several states, and this is the lowest that a search found in this cell.", "The band gap runs from the top of the valence bands at a point near k = (0.5, 0.33, 0) in the spin of the positive moments to the bottom of the conduction bands at the zone-boundary point k = (0.5, 0, −0.5) in the other. The least direct gap within one spin lies at a point near k = (0.5, 0.33, 0). Here k is in the reciprocal axes of the conventional cell."]}, "run_times": {"relaxation_and_ground_state": ["The learned potential PET-OMat, first guess at the structure, which DFT may not use (24 atoms): 11 s on 4 vCPUs (AMD EPYC).", "r²SCAN+U single point, 13 runs (24 atoms): from 12 s (24 k-points, light settings) to 37 s (24 k-points, spin-polarised) on 4 vCPUs (AMD EPYC), summing to 5.5 min.", "r²SCAN+U single point, 24 runs (spin-polarised): from 11 s (24 atoms, 32 k-points, light settings) to 74 s (48 atoms, 60 k-points) on 16 vCPUs (AMD EPYC), summing to 9.0 min.", "r²SCAN+U search for the lowest filling of the orbitals, 2 runs (24 atoms, 8 k-points, spin-polarised, light settings): 23 s to 5.2 min each on 4 vCPUs (AMD EPYC).", "r²SCAN+U relaxation (24 atoms, 24 k-points, spin-polarised, 5 steps): 19 s on 16 vCPUs (AMD EPYC).", "r²SCAN+U single point with band energies, 2 runs (24 atoms, 120 k-points, spin-polarised): 59 s (bands at 40 k-points) and 60 s (bands at 73 k-points) on 16 vCPUs (AMD EPYC).", "Together these used 3.8 vCPU-hours."]}}